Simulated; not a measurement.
{"formula": "K2Au2P2Se6", "space_group": "C2/m", "property": "large polarons", "method": {"name": "r²SCAN+rVV10, by Fröhlich's model and Feynman's solution of it, from the band masses, the Born charges and the vibrations at Γ, with the response to a field in r²SCAN", "program": "dft", "known_error": "In our tests on six simple semiconductors and halides, the electrons' coupling lay within 20% of the value that follows from measurements in five (listed by Devreese, arXiv:cond-mat/0004497) and was half of it in CuCl (whose measured phonon we took from memory), and holes, edges of d or f bands and compounds of Pb, Bi or Po weren't tested."}, "notes": ["Spin–orbit coupling is left out. Where an edge is made of the levels of Au or Se, other than s levels, it can change that carrier's mass severalfold, and the other values change with the mass.", "Masses are in electron masses, at the polar phonons' energy from each band edge, and α is the Fröhlich coupling. The model leaves out short-range forces, which can trap a carrier whatever its α.", "Here k is in the reciprocal vectors of the cell that is given.", "The remaining notes are on the crystal's structure and ground state.", "The gap in r²SCAN+rVV10 is typically 20 to 30% too narrow, by our tests."], "caution": "Some of these results are doubtful; see the notes after them.", "structure": {"cell": {"a": 12.111, "b": 7.197, "c": 8.119, "beta": 115.47}, "sites": [["K", "4i", 0.2, 0, 0.7439], ["Au", "4g", 0, 0.2392, 0], ["P", "4i", 0.4767, 0, 0.3498], ["Se", "4i", 0.2822, 0, 0.1941], ["Se", "8j", 0.0759, 0.2463, 0.3283]], "relaxed_in": "r²SCAN+rVV10", "starting_structure": "a calculated one from the Materials Project"}, "values": {"electron_frohlich_coupling": null, "electron_polaron_binding_meV": null, "electron_polaron_mass_m_e": null, "hole_frohlich_coupling": null, "hole_polaron_binding_meV": null, "hole_polaron_mass_m_e": null, "mean_longitudinal_polar_phonon_meV": null}, "ground_state": {"method": "r²SCAN+rVV10", "program": "dft", "energy_above_hull_meV_per_atom": 0, "magnetic_order": "none"}, "notes_on_the_results": {"notes": ["A polar vibration is so soft that the coupling depends on small errors in the forces. The lowest polar one lies at 10 cm⁻¹, and its kinetic energy is 98% Se. Adding (2.5 meV)² to the square of each vibration's energy changes the coupling by more than our limit of 8%.", "ε∞ is 6.19 and ε₀ is too large to be sure of, and 1/ε∞ − 1/ε₀, as a mean over directions, is 0.0648. The longitudinal polar modes that screen most lie between 1 and 36 meV. One mean stands for them only roughly. Of all this, only ε∞ counts as a value.", "Electrons, at a point near k = (0.36, 0, −0.55): the conductivity mass is 0.32, and α uses ⟨√m⟩² = 0.35. Summed over the polar modes, α is 1.85, and with a mean phonon of 8 meV the length √(ħ/2mω) is 37.0 Å. The polaron is bound by 15.0 meV, and its mass is 0.52. With the band's anisotropy, the coupling is taken to add to the polaron's mass as α = 2.38 would in a round band. By direction and band, the masses run from about 0.19 to 0.68 or more, so one mass stands for them only roughly. None of these numbers for the electrons counts as a value, since they rest on that soft vibration.", "Holes, at a point near k = (0.38, 0, −0.21): the conductivity mass is 0.88, and α uses ⟨√m⟩² = 1.0. Summed over the polar modes, α is 3.07, and with a mean phonon of 8 meV the length √(ħ/2mω) is 21.7 Å. The polaron is bound by 25.8 meV, and its mass is 2.5. With the band's anisotropy, the coupling is taken to add to the polaron's mass as α = 4.26 would in a round band. By direction and band, the masses run from about 0.46 to 2.4 or more, so one mass stands for them only roughly. None of these numbers for the holes counts as a value, since they rest on that soft vibration.", "The lowest vibration at Γ, at 10 cm⁻¹, is too near zero to tell whether the crystal would distort.", "With so narrow a calculated gap, ε∞ and a light band's mass can be far off, and the polarons' values with them."]}, "run_times": {"this_property": ["r²SCAN+rVV10 finite-difference Γ-point phonons with their ground state, 2 runs (12 atoms): 3.0 min (72 k-points) and 8.9 min (288 k-points) on 16 vCPUs (Intel Xeon).", "r²SCAN DFPT permittivity and Born charges with their ground state (12 atoms, 72 k-points, further k-points of its own for the field's response): 67 s on 16 vCPUs (AMD EPYC).", "r²SCAN+rVV10 single point with band energies, 2 runs (12 atoms, 30 k-points, bands at 196 k-points): 29 to 38 s each on 16 vCPUs.", "Together these used 3.8 vCPU-hours."]}}